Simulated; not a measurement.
{"formula": "La4RuBi2", "space_group": "I4/mmm", "property": "plasma frequency and Fermi velocity", "method": {"name": "r²SCAN+rVV10", "program": "The DFT code and BoltzTraP2 26.3.1", "known_error": "In our tests on 28 metals, its plasma frequencies missed the measured ones by 13% in the median and were mostly too high, most of all in the magnets Fe and FeSn, at 1.7 and 2.6 times the measured."}, "notes": ["BoltzTraP2 interpolated the bands from 244 irreducible k-points. The sums over the Fermi surface are at 300 K, without spin–orbit coupling. The plasma frequency is Drude's, unscreened. All electrons are taken to have one mean free path λ, which isn't calculated. Correlations that make electrons heavier are left out."], "structure": {"cell": {"a": 5.169, "c": 17.611}, "sites": [["La", "4c", 0, 0.5, 0], ["La", "4e", 0, 0, 0.1719], ["Ru", "2a", 0, 0, 0], ["Bi", "4e", 0, 0, 0.3596]], "relaxed_in": "r²SCAN+rVV10", "starting_structure": "a calculated one from the Alexandria database"}, "values": {"plasma_frequency_eV": 2.92, "rms_fermi_velocity_1e5_m_per_s": 3.82, "resistivity_times_mean_free_path_1e-16_ohm_m2": 24.3, "lowest_plasma_frequency_eV": 2.42, "highest_plasma_frequency_eV": 3.13, "resistivity_times_mean_free_path_along_best_axis_1e-16_ohm_m2": 20.8, "resistivity_times_mean_free_path_along_worst_axis_1e-16_ohm_m2": 37.2}, "ground_state": {"method": "r²SCAN+rVV10", "program": "dft", "energy_above_hull_meV_per_atom": 99, "magnetic_order": "none"}, "notes_on_the_results": {"notes": ["The plasma frequency is 3.13 eV in the ab plane and 2.42 along c, with a root mean square of 2.92. On their own k-mesh, these sums have 0.75 states per eV and atom at the Fermi level.", "The resistivity times λ is 20.8 × 10⁻¹⁶ Ω m² in the ab plane and 37.2 along c, with a harmonic mean of 24.3."]}, "run_times": {"this_property": ["r²SCAN+rVV10 single point with band energies (7 atoms, 243 k-points, bands at 46 k-points): 46 s on 4 vCPUs (Intel Xeon).", "r²SCAN+rVV10 single point with band energies, 4 runs (7 atoms, 243 k-points): from 11 s (bands at 100 k-points) to 24 s (bands at 320 k-points) on 16 vCPUs (Intel Xeon), summing to 69 s.", "BoltzTraP2, band interpolation and Boltzmann transport, 3 runs (7 atoms, 5 bands): from 5 s (46 irreducible k-points) to 6 s (244 irreducible k-points) on 4 vCPUs (AMD EPYC), summing to 16 s.", "Together these used 23 vCPU-minutes."]}}